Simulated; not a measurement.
{"formula": "SbNS2Cl6", "space_group": "Immm", "property": "refractive index and optical absorption", "method": {"name": "r²SCAN+rVV10 by independent particles, moved to HSE06's gap, without excitons, local fields, phonons or spin–orbit coupling", "program": "dft", "known_error": "In our tests on three crystals of molecules or rare-gas atoms the refractive index was 6 to 9% too high, partly because their relaxed cells are denser than the measured ones."}, "notes": ["If p, d or f levels of Sb form a band edge, spin–orbit coupling mixes them, which can brighten a weak or forbidden transition, though not one that parity forbids, and can shrink the spread between polarisations.", "The onsets rest on HSE06's gap, which is too narrow in such crystals, and leave out excitons, which lower a real edge and so take back much of that error, or reverse it. In our two tests, that gap lay 0.3 and 0.4 eV above the measured edge of absorption."], "caution": "The crystal's structure or ground state is in some doubt; see the notes after the results.", "structure": {"cell": {"a": 6.994, "b": 7.884, "c": 9.14}, "sites": [["Sb", "2a", 0, 0, 0], ["N", "2c", 0.5, 0.5, 0], ["S", "4h", 0, 0.1894, 0.5], ["Cl", "4g", 0, 0.3014, 0], ["Cl", "8m", 0.2452, 0, 0.1834]], "relaxed_in": "r²SCAN+rVV10", "starting_structure": "a measured one from the Crystallography Open Database"}, "values": {"refractive_index_at_long_wavelengths": 2.11, "electronic_permittivity": 4.44, "refractive_index_at_589_nm": 2.28, "refractive_index_at_589_nm_by_polarisation": {"along a": 1.96, "along b": 2.87, "along c": 1.89}, "birefringence_at_long_wavelengths": 0.701, "birefringence_at_589_nm": 0.979, "abbe_number": null, "onset_of_direct_absorption_at_1_per_μm_eV": 3.08, "onset_above_band_gap_eV": 0.49, "onset_of_direct_absorption_at_10_per_μm_eV": 3.25, "direct_absorption_at_589_nm_per_μm": 0, "efficiency_of_an_ideal_solar_cell_0.5_μm_thick_by_direct_absorption_percent": 3.5}, "ground_state": {"method": "r²SCAN+rVV10", "program": "dft", "energy_above_hull_meV_per_atom": 72, "magnetic_order": "none"}, "notes_on_the_results": {"notes": ["Every transition is moved up by 0.81 eV, which makes the least direct gap 2.62 eV, as in HSE06. The band gap in HSE06 is 2.59 eV, and without phonons nothing is absorbed between the two.", "The transition across r²SCAN+rVV10's least direct gap, at Γ, is forbidden or nearly so: its Kane energy 2|p|²/m is under 0.01 eV. The first transition at that point whose mean Kane energy is 1 eV or more lies 0.73 eV higher.", "Direct absorption that is under 1 per μm, but can still matter in a thick piece, begins at the least direct gap of 2.62 eV.", "Some polarisation reaches 1 per μm at 3.07 eV, and at 3.28 eV all of them do, a spread of 0.22 eV. By axis, it is first reached at 3.18 eV along a, 3.07 eV along b and 3.28 eV along c.", "Up to 10 eV, the mean ε₂, smoothed by 0.1 eV, has peaks of 8.1 at 3.5 eV, 4.3 at 7.6 eV and 4.4 at 8.8 eV.", "The mean index rises by 0.1911 from 656 to 486 nm, for an Abbe number of 6.7, which doesn't count, since the crystal absorbs at or near those wavelengths.", "Sunlight (AM1.5G) offers 5.1 mA/cm² above the band gap of 2.59 eV, of which a film 500 nm thick on a mirror, with no reflection at its front, absorbs 1.7. With only the radiative loss of a perfect absorber with that gap, a film's efficiency would be 3.5%.", "The remaining notes are on the crystal's structure and ground state.", "In our tests on crystals of molecules, so narrow a gap in r²SCAN+rVV10 was typically 25 to 40% narrower than HSE06's, which may itself be too narrow."]}, "run_times": {"this_property": ["HSE06 single point with band energies (10 atoms, 45 k-points, bands at 6 k-points): 13 s on 16 vCPUs (AMD EPYC).", "r²SCAN+rVV10 single point with independent-particle optics (10 atoms, 4×4×4 k-mesh, 84 bands, k·p interpolation between the k-points): 33 s on 4 vCPUs (AMD EPYC).", "r²SCAN+rVV10 single point with independent-particle optics (10 atoms, 4×4×4 k-mesh, 1 k-point for the optics, 18 empty bands): 21 s on 4 vCPUs (AMD EPYC).", "Together these used 7.1 vCPU-minutes."]}}